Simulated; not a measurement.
{"material": "InP/Cd₀.₆₂₅Mg₀.₃₇₅S on InP(110)", "family": "junctions between semiconductors of different families", "design": {"substrate": "InP", "face": "110", "first": "InP", "second": "Cd0.625Mg0.375S"}, "junction": "InP/Cd₀.₆₂₅Mg₀.₃₇₅S on InP(110)", "substrate": "InP", "face": "110", "method": "VASP. Each layer is strained to the substrate's lattice and relaxed in r²SCAN+rVV10. Its band edges are HSE06's, plus the shift that spin–orbit coupling gives the valence edge in r²SCAN. A superlattice of the two, relaxed in r²SCAN, lines them up. An alloy's conduction edge is the centre of its lowest unfolded valley. Its valence edge comes from the centre of its cell's three top levels, split again by the standard three-band formula, with its parents' calculated splitting under this strain and the cell's own strength of spin–orbit coupling.", "check_against_measurements": {"summary": "Against 14 measured junctions between families, the barrier for holes missed by 0.38 eV on average and by up to 0.75. Ten have germanium or its tin alloy as one side, six of them from one laboratory, and all ten steps came out too large in size. Only two join a III–V to a II–VI, and both came out about 0.2 eV too small. The other two, with silicon and copper chloride, came out 0.6 eV too small, and silicon-rich layers were left out of these rules after that was seen. Ten were measured on (001), where the offset depends on the interface's make-up, and all were calculated on (110). Barriers for electrons missed by 0.34 on average, their changes were no better than predicting none, and the gaps weren't scored.", "properties": {"barrier for holes": {"bar": "missed, with values 0.38 eV off on average against a bar of 0.34, though its error in a change is 0.17 where predicting no change has 0.49", "least_change_taken_as_resolved": "0.65 eV"}}, "failed": {"barrier for electrons": "an error in a change of 0.34 eV, against a bar of 0.17 and 0.33 for predicting no change"}}, "limits": "The atoms are at rest and the interfaces abrupt. Each layer is taken as coherent and uniform, whether or not it could be grown so. This method's gaps are mostly too small, by up to about 0.3 eV in cubic III–V compounds, 0.5 in cubic II–VI ones and 0.9 in ZnO, so it can close a narrow gap that is really open. Real interfaces between families mix and dope each other, which is left out. Against the centre of the top levels in cells of 256 atoms, in r²SCAN without spin–orbit coupling, an alloy's valence edge was mostly within 0.04 eV, but up to 0.12 too low in alloys of very unlike anions, whose highest, partly localised level lay up to 0.18 above it. The small cell also mixes the valleys, so the conduction edge can lie 0.3 eV above the cell's lowest level, and is then uncertain by about 0.1.", "definition": "A barrier is the step in energy that a carrier meets in passing from the first layer into the second, as the mean of the superlattice's two interfaces. For electrons it is the second layer's conduction edge less the first's, and for holes the first layer's valence edge less the second's.", "barriers_eV": {"HSE06": {"electrons": 0.085, "holes": 1.195}, "HSE06 with spin–orbit coupling": {"electrons": 0.085, "holes": 1.218}}, "alignment_as_calculated": "of type I, with both carriers in the first layer, though its smaller barrier is near enough to zero for the method's error to change the type", "first_layer": {"material": "InP", "cell": "four atoms", "unstrained_a_by_Vegards_law_A": 5.885, "mean_strain_in_plane_percent": 0.0, "strain_along_growth_axis_percent": -0.0, "mean_tensile_stress_in_plane_GPa": -0.0, "mean_bond_lengths_A": {"In–P": 2.548}, "band_gap_eV": {"HSE06": 1.411, "HSE06 with spin–orbit coupling": 1.384}, "HSE06_valleys_above_conduction_edge_eV": {"Γ": [0.0], "L": [0.81, 0.81, 0.81, 0.81], "X": [0.97, 0.97, 0.97], "Δ": [1.04, 1.04, 1.04]}, "r2SCAN_splitting_of_top_two_valence_bands_eV": 0.0, "structure_before_relaxing": {"cell_A": [[4.161, 0.0, 0.0], [0.0, 5.885, 0.0], [0.0, 0.0, 4.161]], "symbols": ["In", "P", "In", "P"], "positions_A": [[0.0, 0.0, 1.04], [0.0, 1.471, 3.121], [2.081, 2.942, 3.121], [2.081, 4.414, 1.04]]}, "structure_after_relaxing": {"cell_A": [[4.161, 0.0, 0.0], [0.0, 5.885, 0.0], [0.0, 0.0, 4.161]], "symbols": ["In", "P", "In", "P"], "positions_A": [[0.0, 0.0, 1.04], [0.0, 1.471, 3.121], [2.081, 2.942, 3.121], [2.081, 4.414, 1.04]]}}, "second_layer": {"material": "Cd0.625Mg0.375S", "cell": "one special quasirandom structure of 32 atoms", "unstrained_a_by_Vegards_law_A": 5.782, "mean_strain_in_plane_percent": 1.78, "strain_along_growth_axis_percent": -1.79, "mean_tensile_stress_in_plane_GPa": 1.7, "mean_bond_lengths_A": {"Cd–S": 2.552, "Mg–S": 2.467}, "band_gap_eV": {"HSE06": 2.691, "HSE06 with spin–orbit coupling": 2.687}, "HSE06_valleys_above_conduction_edge_eV": {"Γ": [0.0], "L": [1.71, 1.71, 1.89, 1.89], "X": [1.76, 1.76, 1.77], "Δ": [1.9, 1.9, 1.9]}, "splitting_of_top_two_valence_bands_from_its_parents_under_this_strain_eV": 0.133, "small_cells_own_highest_level_above_the_valence_edge_eV": 0.016, "structure_before_relaxing": {"cell_A": [[8.323, 0.0, 0.0], [0.0, 11.77, 0.0], [0.0, 0.0, 8.091]], "symbols": ["Cd", "S", "Cd", "S", "Cd", "S", "Cd", "S", "Cd", "S", "Cd", "S", "Mg", "S", "Mg", "S", "Cd", "S", "Cd", "S", "Mg", "S", "Cd", "S", "Mg", "S", "Cd", "S", "Mg", "S", "Mg", "S"], "positions_A": [[0.0, 0.0, 1.011], [0.0, 1.471, 3.034], [2.081, 2.942, 3.034], [2.081, 4.414, 1.011], [0.0, 0.0, 5.057], [0.0, 1.471, 7.079], [2.081, 2.942, 7.079], [2.081, 4.414, 5.057], [0.0, 5.885, 1.011], [0.0, 7.356, 3.034], [2.081, 8.828, 3.034], [2.081, 10.299, 1.011], [0.0, 5.885, 5.057], [0.0, 7.356, 7.079], [2.081, 8.828, 7.079], [2.081, 10.299, 5.057], [4.161, 0.0, 1.011], [4.161, 1.471, 3.034], [6.242, 2.942, 3.034], [6.242, 4.414, 1.011], [4.161, 0.0, 5.057], [4.161, 1.471, 7.079], [6.242, 2.942, 7.079], [6.242, 4.414, 5.057], [4.161, 5.885, 1.011], [4.161, 7.356, 3.034], [6.242, 8.828, 3.034], [6.242, 10.299, 1.011], [4.161, 5.885, 5.057], [4.161, 7.356, 7.079], [6.242, 8.828, 7.079], [6.242, 10.299, 5.057]]}, "structure_after_relaxing": {"cell_A": [[8.323, 0.0, 0.0], [0.0, 11.77, 0.0], [0.0, 0.0, 8.031]], "symbols": ["Cd", "S", "Cd", "S", "Cd", "S", "Cd", "S", "Cd", "S", "Cd", "S", "Mg", "S", "Mg", "S", "Cd", "S", "Cd", "S", "Mg", "S", "Cd", "S", "Mg", "S", "Cd", "S", "Mg", "S", "Mg", "S"], "positions_A": [[0.0, -0.06, 0.996], [-0.0, 1.494, 3.014], [2.1, 2.953, 3.033], [2.145, 4.492, 0.999], [0.0, -0.074, 5.025], [0.0, 1.509, 7.023], [2.097, 2.951, 7.005], [2.083, 4.558, 5.025], [0.0, 5.886, 0.976], [-0.0, 7.336, 3.07], [2.1, 8.779, 3.029], [2.081, 10.234, 0.944], [-0.0, 5.897, 5.046], [0.0, 7.435, 6.964], [2.087, 8.772, 7.0], [2.146, 10.301, 5.075], [4.161, -0.052, 1.0], [4.161, 1.432, 3.075], [6.223, 2.953, 3.033], [6.178, 4.492, 0.999], [4.161, -0.04, 5.041], [4.161, 1.455, 6.974], [6.226, 2.951, 7.005], [6.24, 4.558, 5.025], [4.161, 5.912, 0.977], [4.161, 7.274, 3.014], [6.222, 8.779, 3.029], [6.242, 10.234, 0.944], [4.161, 5.907, 5.049], [4.161, 7.387, 7.025], [6.236, 8.772, 7.0], [6.177, 10.301, 5.075]]}}, "superlattice_before_relaxing": {"cell_A": [[8.323, 0.0, 0.0], [0.0, 11.77, 0.0], [0.0, 0.0, 32.706]], "symbols": ["In", "P", "In", "P", "In", "P", "In", "P", "In", "P", "In", "P", "In", "P", "In", "P", "In", "P", "In", "P", "In", "P", "In", "P", "In", "P", "In", "P", "In", "P", "In", "P", "In", "P", "In", "P", "In", "P", "In", "P", "In", "P", "In", "P", "In", "P", "In", "P", "In", "P", "In", "P", "In", "P", "In", "P", "In", "P", "In", "P", "In", "P", "In", "P", "Cd", "S", "Cd", "S", "Cd", "S", "Cd", "S", "Cd", "S", "Cd", "S", "Mg", "S", "Mg", "S", "Cd", "S", "Cd", "S", "Mg", "S", "Cd", "S", "Mg", "S", "Cd", "S", "Mg", "S", "Mg", "S", "Cd", "S", "Cd", "S", "Cd", "S", "Cd", "S", "Cd", "S", "Cd", "S", "Mg", "S", "Mg", "S", "Cd", "S", "Cd", "S", "Mg", "S", "Cd", "S", "Mg", "S", "Cd", "S", "Mg", "S", "Mg", "S"], "positions_A": [[0.0, 0.0, 1.04], [0.0, 1.471, 3.121], [2.081, 2.942, 3.121], [2.081, 4.414, 1.04], [0.0, 0.0, 5.202], [0.0, 1.471, 7.282], [2.081, 2.942, 7.282], [2.081, 4.414, 5.202], [0.0, 0.0, 9.363], [0.0, 1.471, 11.444], [2.081, 2.942, 11.444], [2.081, 4.414, 9.363], [0.0, 0.0, 13.524], [0.0, 1.471, 15.605], [2.081, 2.942, 15.605], [2.081, 4.414, 13.524], [0.0, 5.885, 1.04], [0.0, 7.356, 3.121], [2.081, 8.828, 3.121], [2.081, 10.299, 1.04], [0.0, 5.885, 5.202], [0.0, 7.356, 7.282], [2.081, 8.828, 7.282], [2.081, 10.299, 5.202], [0.0, 5.885, 9.363], [0.0, 7.356, 11.444], [2.081, 8.828, 11.444], [2.081, 10.299, 9.363], [0.0, 5.885, 13.524], [0.0, 7.356, 15.605], [2.081, 8.828, 15.605], [2.081, 10.299, 13.524], [4.161, 0.0, 1.04], [4.161, 1.471, 3.121], [6.242, 2.942, 3.121], [6.242, 4.414, 1.04], [4.161, 0.0, 5.202], [4.161, 1.471, 7.282], [6.242, 2.942, 7.282], [6.242, 4.414, 5.202], [4.161, 0.0, 9.363], [4.161, 1.471, 11.444], [6.242, 2.942, 11.444], [6.242, 4.414, 9.363], [4.161, 0.0, 13.524], [4.161, 1.471, 15.605], [6.242, 2.942, 15.605], [6.242, 4.414, 13.524], [4.161, 5.885, 1.04], [4.161, 7.356, 3.121], [6.242, 8.828, 3.121], [6.242, 10.299, 1.04], [4.161, 5.885, 5.202], [4.161, 7.356, 7.282], [6.242, 8.828, 7.282], [6.242, 10.299, 5.202], [4.161, 5.885, 9.363], [4.161, 7.356, 11.444], [6.242, 8.828, 11.444], [6.242, 10.299, 9.363], [4.161, 5.885, 13.524], [4.161, 7.356, 15.605], [6.242, 8.828, 15.605], [6.242, 10.299, 13.524], [0.0, 11.71, 17.641], [0.0, 1.494, 19.659], [2.1, 2.953, 19.678], [2.145, 4.492, 17.644], [0.0, 11.696, 21.671], [0.0, 1.509, 23.668], [2.097, 2.951, 23.651], [2.083, 4.558, 21.67], [0.0, 5.886, 17.622], [0.0, 7.336, 19.716], [2.1, 8.779, 19.674], [2.081, 10.234, 17.589], [8.323, 5.897, 21.691], [0.0, 7.435, 23.609], [2.087, 8.772, 23.646], [2.146, 10.301, 21.721], [4.161, 11.718, 17.646], [4.161, 1.432, 19.72], [6.223, 2.953, 19.678], [6.178, 4.492, 17.644], [4.161, 11.73, 21.687], [4.161, 1.455, 23.62], [6.226, 2.951, 23.651], [6.24, 4.558, 21.67], [4.161, 5.912, 17.622], [4.161, 7.274, 19.659], [6.222, 8.779, 19.674], [6.242, 10.234, 17.589], [4.161, 5.907, 21.694], [4.161, 7.387, 23.67], [6.236, 8.772, 23.646], [6.177, 10.301, 21.721], [0.0, 11.71, 25.672], [0.0, 1.494, 27.689], [2.1, 2.953, 27.709], [2.145, 4.492, 25.675], [0.0, 11.696, 29.701], [0.0, 1.509, 31.698], [2.097, 2.951, 31.681], [2.083, 4.558, 29.701], [0.0, 5.886, 25.652], [0.0, 7.336, 27.746], [2.1, 8.779, 27.705], [2.081, 10.234, 25.62], [8.323, 5.897, 29.722], [0.0, 7.435, 31.64], [2.087, 8.772, 31.676], [2.146, 10.301, 29.751], [4.161, 11.718, 25.676], [4.161, 1.432, 27.751], [6.223, 2.953, 27.709], [6.178, 4.492, 25.675], [4.161, 11.73, 29.717], [4.161, 1.455, 31.65], [6.226, 2.951, 31.681], [6.24, 4.558, 29.701], [4.161, 5.912, 25.652], [4.161, 7.274, 27.69], [6.222, 8.779, 27.705], [6.242, 10.234, 25.62], [4.161, 5.907, 29.725], [4.161, 7.387, 31.701], [6.236, 8.772, 31.676], [6.177, 10.301, 29.751]]}, "superlattice_after_relaxing": {"cell_A": [[8.323, 0.0, 0.0], [0.0, 11.77, 0.0], [0.0, 0.0, 32.706]], "symbols": ["In", "P", "In", "P", "In", "P", "In", "P", "In", "P", "In", "P", "In", "P", "In", "P", "In", "P", "In", "P", "In", "P", "In", "P", "In", "P", "In", "P", "In", "P", "In", "P", "In", "P", "In", "P", "In", "P", "In", "P", "In", "P", "In", "P", "In", "P", "In", "P", "In", "P", "In", "P", "In", "P", "In", "P", "In", "P", "In", "P", "In", "P", "In", "P", "Cd", "S", "Cd", "S", "Cd", "S", "Cd", "S", "Cd", "S", "Cd", "S", "Mg", "S", "Mg", "S", "Cd", "S", "Cd", "S", "Mg", "S", "Cd", "S", "Mg", "S", "Cd", "S", "Mg", "S", "Mg", "S", "Cd", "S", "Cd", "S", "Cd", "S", "Cd", "S", "Cd", "S", "Cd", "S", "Mg", "S", "Mg", "S", "Cd", "S", "Cd", "S", "Mg", "S", "Cd", "S", "Mg", "S", "Cd", "S", "Mg", "S", "Mg", "S"], "positions_A": [[0.0, -0.041, 1.117], [0.0, 1.555, 3.1], [2.081, 3.03, 3.116], [2.084, 4.491, 1.039], [0.0, 0.093, 5.192], [0.0, 1.562, 7.272], [2.082, 3.028, 7.279], [2.081, 4.495, 5.2], [0.0, 0.084, 9.345], [0.0, 1.555, 11.423], [2.081, 3.029, 11.429], [2.081, 4.504, 9.354], [0.0, 0.095, 13.512], [-0.0, 1.543, 15.596], [2.088, 2.961, 15.502], [2.084, 4.517, 13.501], [0.0, 5.918, 1.118], [0.0, 7.464, 3.123], [2.08, 8.942, 3.1], [2.079, 10.294, 0.96], [0.0, 5.967, 5.188], [0.0, 7.444, 7.263], [2.081, 8.913, 7.27], [2.08, 10.392, 5.195], [-0.0, 5.973, 9.343], [-0.0, 7.449, 11.417], [2.081, 8.919, 11.433], [2.081, 10.385, 9.35], [-0.0, 5.984, 13.499], [-0.0, 7.416, 15.59], [2.104, 8.816, 15.517], [2.082, 10.39, 13.521], [4.161, -0.044, 1.097], [4.161, 1.552, 3.083], [6.241, 3.03, 3.116], [6.239, 4.491, 1.039], [4.161, 0.092, 5.18], [4.161, 1.559, 7.264], [6.241, 3.028, 7.279], [6.241, 4.495, 5.2], [4.161, 0.084, 9.34], [4.161, 1.557, 11.418], [6.242, 3.029, 11.429], [6.242, 4.504, 9.354], [4.161, 0.093, 13.503], [4.161, 1.524, 15.598], [6.235, 2.961, 15.502], [6.239, 4.517, 13.501], [4.161, 5.924, 1.121], [4.161, 7.468, 3.128], [6.243, 8.942, 3.1], [6.244, 10.294, 0.96], [4.161, 5.969, 5.192], [4.161, 7.442, 7.271], [6.242, 8.913, 7.27], [6.242, 10.392, 5.195], [4.161, 5.974, 9.354], [4.161, 7.448, 11.433], [6.241, 8.919, 11.433], [6.242, 10.385, 9.35], [4.161, 5.999, 13.53], [4.161, 7.359, 15.673], [6.218, 8.816, 15.517], [6.24, 10.39, 13.521], [-0.0, 11.753, 17.576], [-0.0, 1.414, 19.7], [2.096, 2.864, 19.693], [2.131, 4.384, 17.624], [-0.0, 11.606, 21.697], [-0.0, 1.434, 23.687], [2.099, 2.877, 23.654], [2.083, 4.486, 21.672], [-0.0, 5.866, 17.578], [-0.0, 7.238, 19.738], [2.097, 8.682, 19.688], [2.082, 10.228, 17.649], [8.323, 5.813, 21.712], [-0.0, 7.362, 23.623], [2.096, 8.691, 23.662], [2.15, 10.21, 21.734], [4.161, 11.763, 17.602], [4.161, 1.361, 19.77], [6.226, 2.864, 19.693], [6.192, 4.384, 17.624], [4.161, 11.637, 21.701], [4.161, 1.372, 23.629], [6.224, 2.877, 23.654], [6.24, 4.486, 21.672], [4.161, 5.804, 17.659], [4.161, 7.175, 19.684], [6.225, 8.682, 19.688], [6.24, 10.228, 17.649], [4.161, 5.82, 21.717], [4.161, 7.303, 23.686], [6.227, 8.691, 23.662], [6.173, 10.21, 21.734], [-0.0, 11.636, 25.691], [0.0, 1.415, 27.716], [2.099, 2.877, 27.714], [2.146, 4.42, 25.68], [0.0, 11.614, 29.726], [0.0, 1.426, 31.73], [2.097, 2.928, 31.764], [2.082, 4.468, 29.708], [0.0, 5.818, 25.67], [0.0, 7.248, 27.783], [2.101, 8.691, 27.705], [2.081, 10.155, 25.626], [8.323, 5.788, 29.741], [0.0, 7.348, 31.673], [2.084, 8.733, 31.687], [2.148, 10.221, 29.741], [4.161, 11.644, 25.691], [4.161, 1.354, 27.771], [6.223, 2.877, 27.714], [6.176, 4.42, 25.68], [4.161, 11.643, 29.722], [4.161, 1.377, 31.665], [6.225, 2.928, 31.764], [6.24, 4.468, 29.708], [4.161, 5.831, 25.663], [4.161, 7.182, 27.703], [6.221, 8.691, 27.705], [6.241, 10.155, 25.626], [4.161, 5.792, 29.718], [4.161, 7.337, 31.666], [6.238, 8.733, 31.687], [6.174, 10.221, 29.741]]}, "run_times": ["r²SCAN+rVV10 relaxation of a strained layer in VASP, 2 runs (4 to 32 atoms): 53 to 2,172 s each on 16 vCPUs (Intel Xeon).", "r²SCAN and HSE06 levels of a strained layer in VASP, 2 runs (4 to 32 atoms): 90 to 959 s each on 16 vCPUs (AMD EPYC, Intel Xeon).", "r²SCAN levels of a strained layer, without and with spin–orbit coupling, in VASP, 2 runs (4 to 32 atoms): 52 to 584 s each on 16 vCPUs (Intel Xeon).", "r²SCAN relaxation of the superlattice in VASP (128 atoms): 3,053 s on 60 vCPUs (AMD EPYC)."]}